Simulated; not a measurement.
{"formula": "TlGd(PO4)2", "space_group": "I-4m2", "property": "refractive index and optical absorption", "method": {"name": "r²SCAN by independent particles, moved to HSE06's gap, without excitons, local fields, phonons or spin–orbit coupling", "program": "dft", "known_error": "We have no test on magnets, and in our tests on 54 other crystals with direct gaps over 1.2 eV, it missed the refractive index measured below the gap by 3% on average."}, "notes": ["In a magnet one shift for all transitions is crude, and those within an ion's own shell, which colour many such crystals, are missing. If p, d or f levels of Tl form a band edge, spin–orbit coupling mixes them, which can brighten a weak or forbidden transition, though not one that parity forbids, and can shrink the spread between polarisations. r²SCAN misplaces the f levels of Gd, so the transitions from or to them are unreliable.", "The onsets share the error of HSE06's gap. In our tests on 150 semiconductors to which it gave 1 to 4 eV, HSE06 missed the measured gap by 0.3 eV on average, and was up to about 1 eV too narrow in ionic ones.", "The remaining notes are on the crystal's structure and ground state.", "The gap in r²SCAN is typically 20 to 30% too narrow, by our tests.", "r²SCAN can choose the wrong magnetic order, or give one to a crystal that really has none."], "caution": "The crystal's structure or ground state is in some doubt; see the notes after the results.", "values": {"refractive_index_at_long_wavelengths": 1.85, "electronic_permittivity": 3.43, "refractive_index_at_589_nm": 1.89, "refractive_index_at_589_nm_by_polarisation": {"across c": 1.87, "along c": 1.92}, "birefringence_at_long_wavelengths": 0.063, "birefringence_at_589_nm": 0.056, "abbe_number": 31, "onset_of_direct_absorption_at_1_per_μm_eV": 3.9, "onset_above_band_gap_eV": 0.47, "onset_of_direct_absorption_at_10_per_μm_eV": 4.45, "direct_absorption_at_589_nm_per_μm": 0, "efficiency_of_an_ideal_solar_cell_0.5_μm_thick_by_direct_absorption_percent": 0.3}, "structure": {"cell": {"a": 6.972, "c": 6.039}, "sites": [["Tl", "2a", 0, 0, 0], ["Gd", "2c", 0, 0.5, 0.25], ["P", "2b", 0, 0, 0.5], ["P", "2d", 0, 0.5, 0.75], ["O", "8i", 0.1727, 0, 0.6607], ["O", "8i", 0.3274, 0, 0.0899]], "relaxed_in": "r²SCAN", "starting_structure": "a calculated one, made by putting other elements into a structure from the Materials Project or the Crystallography Open Database and relaxing it with the learned potential PET-OMat"}, "ground_state": {"method": "r²SCAN", "program": "dft", "energy_above_hull_meV_per_atom": 26, "magnetic_order": "ferromagnetic", "kind_of_order_is_decided_in_this_method": false}, "notes_on_the_results": {"notes": ["Every transition is moved up by 1.15 eV, which makes the least direct gap 3.43 eV, as in HSE06. That is also its band gap.", "The transition across r²SCAN's least direct gap, at Γ, is forbidden or nearly so: its Kane energy 2|p|²/m is under 0.01 eV. The first transition at that point whose mean Kane energy is 1 eV or more lies 0.85 eV higher.", "Direct absorption that is under 1 per μm, but can still matter in a thick piece, begins at the least direct gap of 3.43 eV.", "Some polarisation reaches 1 per μm at 3.85 eV, and at 4.62 eV all of them do, a spread of 0.77 eV. By axis, it is first reached at 3.85 eV across c and 4.62 eV along c.", "Up to 10 eV, the mean ε₂, smoothed by 0.1 eV, has peaks of 2.0 at 5.0 eV, 0.95 at 7.0 eV and 2.2 at 7.7 eV.", "The remaining notes are on the crystal's structure and ground state.", "The magnetic order is undecided, since the lowest states are too close to rank with confidence."]}, "run_times": {"this_property": ["HSE06 single point with band energies (12 atoms, 45 k-points, bands at 7 k-points, spin-polarised): 39 s on 16 vCPUs (Intel Xeon).", "r²SCAN single point with independent-particle optics (12 atoms, 256 k-points, 94 bands, k·p interpolation between the k-points, spin-polarised): 4.5 min on 4 vCPUs (Intel Xeon).", "r²SCAN single point with independent-particle optics (12 atoms, 256 k-points, 1 k-point for the optics, 30 empty bands, spin-polarised): 83 s on 4 vCPUs (Intel Xeon).", "Together these used 34 vCPU-minutes."]}}